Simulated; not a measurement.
{"formula": "NaGaCl4", "space_group": "P2_12_12_1", "property": "Bader charges", "method": {"name": "r²SCAN+rVV10, with Bader's analysis of the density", "program": "our DFT code", "known_error": "In our tests on over 100 crystals, our DFT code's and VASP's mean charges of an element differed by 0.01 e in the median, and by about 0.3 e at most, in perchlorates, where our DFT code's match a calculation with all the electrons."}, "notes": ["A Bader charge is not an oxidation state: in a salt it's usually smaller, and in an alloy it also counts how the atoms share the space.", "Our own script averages the atoms' charges, and gives any maximum of the density on a bond between two like atoms of a non-metal or metalloid to those atoms.", "The remaining notes are on the crystal's structure and ground state.", "The gap of a halide in r²SCAN+rVV10 is typically 25 to 35% too narrow, by our tests."], "structure": {"cell": {"a": 6.125, "b": 9.675, "c": 10.06}, "sites": [["Na", "4a", 0.0594, 0.0373, 0.3684], ["Ga", "4a", 0.0339, 0.7369, 0.7128], ["Cl", "4a", 0.1371, 0.5586, 0.5966], ["Cl", "4a", 0.1722, 0.7293, 0.913], ["Cl", "4a", 0.1751, 0.9246, 0.6245], ["Cl", "4a", 0.1769, 0.7568, 0.2844]], "relaxed_in": "r²SCAN+rVV10", "starting_structure": "a calculated one from the Materials Project"}, "values": {"mean_charges_e": {"Na": 0.9, "Ga": 1.66, "Cl": -0.64}, "mean_basin_volumes_Å3": {"Na": 9.9, "Ga": 10.5, "Cl": 31.8}}, "ground_state": {"method": "r²SCAN+rVV10", "program": "our DFT code", "energy_above_hull_meV_per_atom": 0, "magnetic_order": "none"}, "run_times": {"this_property": ["Our DFT code, r²SCAN+rVV10 single point with Bader charges (24 atoms, 72 k-points): 19 s on 16 vCPUs (AMD EPYC)."]}}